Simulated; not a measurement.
{"formula": "Mg3Hg2Se5", "space_group": "I-4m2", "property": "surface energy and band edges", "of": {"face": "(0 0 1)", "terminations": ["half a plane of Hg, with Se at 1.58 Å and Hg at 3.16 Å beneath it as cut", "half a plane of Hg, with Se at 1.59 Å and Mg at 3.01 Å beneath it as cut"]}, "method": {"name": "r²SCAN+rVV10 on a slab, with HSE06 for the band edges that are marked so", "program": "dft", "known_error": "In our tests on ten faces, ionisation energies were on average 0.4 eV off in HSE06 and 0.8 in r²SCAN, and up to 1.1 and 1.7 too low (MgO), and seven faces' affinities 0.3 and 0.4 eV off on average, and up to 0.9 and 1.2; the surface energy is untested."}, "notes": ["The cut leaves half of one plane on each side, and a face that ends in a whole plane can have very different values.", "The cut breaks 11.0 Hg–Se (2.65 to 2.66 Å) bonds per nm², for the two new faces together.", "The slab's two sides differ, so its energy and stress are their means, and any pair of numbers is in the order of the terminations.", "The slab is bare and stoichiometric. A learned potential (PET-OMat) chose its cut and starting positions, from which r²SCAN+rVV10 relaxed it, with its middle held. A reconstruction may have been missed.", "The values leave out spin–orbit coupling.", "The remaining notes are on the crystal's structure and ground state.", "Without spin–orbit coupling, a narrow gap in r²SCAN+rVV10 of a compound of Sb, Te, Hg or Tl can be too wide as well as too narrow."], "caution": "Some of these results are doubtful; see the notes after them.", "structure": {"cell": {"a": 4.264, "c": 29.909}, "sites": [["Mg", "2a", 0, 0, 0], ["Mg", "4e", 0, 0, 0.4035], ["Hg", "4e", 0, 0, 0.1972], ["Se", "2c", 0, 0.5, 0.25], ["Se", "4f", 0, 0.5, 0.0483], ["Se", "4f", 0, 0.5, 0.6441]], "relaxed_in": "r²SCAN+rVV10", "starting_structure": "a calculated one, made by putting other elements into a structure from the Materials Project or the Crystallography Open Database and relaxing it with the learned potential PET-OMat", "slab": {"atoms": 40, "thickness_A": 29.9, "surface_cell": {"a": 6.03, "b": 6.03, "gamma": 90.0}}}, "values": {"mean_surface_energy_J_per_m2": 0.27, "ionisation_energy_eV": [5.6, 5.77], "electron_affinity_eV": [4.62, 4.79], "ionisation_energy_hse06_eV": [5.84, 6.01], "electron_affinity_hse06_eV": [4.39, 4.57], "mean_tensile_surface_stress_averaged_over_directions_N_per_m": 0.2, "outer_atoms_move_out_from_slab_middle_A": [{"Hg": -1.33}, {"Hg": -1.31}]}, "ground_state": {"method": "r²SCAN+rVV10", "program": "dft", "energy_above_hull_meV_per_atom": 32, "magnetic_order": "none"}, "notes_on_the_results": {"notes": ["Relaxing moves Hg atoms by up to 1.3 Å, so the values are of a face that has rearranged, and may no longer end as it was cut."]}, "run_times": {"this_property": ["The learned potential PET-OMat, first guess at the structure, which DFT may not use (10 atoms): 12 s on 4 vCPUs (Intel Xeon).", "The learned potential PET-OMat, screening and relaxations of candidate slabs, 3 runs (at most 128 atoms): from 55 s (1 face) to 3.0 min (14 faces) on 16 vCPUs, summing to 5.6 min.", "r²SCAN+rVV10 single point, 11 runs: from 11 s (10 atoms, 112 k-points) to 1.9 min (80 atoms, 10 k-points, cell with vacuum) on 16 vCPUs (AMD EPYC), summing to 7.7 min.", "r²SCAN+rVV10 single point, 2 runs: 27 s (20 atoms, 9 k-points, cell with vacuum) and 49 s (10 atoms, 160 k-points) on 4 vCPUs (AMD EPYC).", "r²SCAN+rVV10 relaxation in a fixed cell, 6 runs (cell with vacuum): from 22 s (20 atoms, 16 k-points, 4 steps) to 2.3 min (80 atoms, 8 k-points, 6 steps) on 16 vCPUs (AMD EPYC), summing to 8.1 min.", "r²SCAN+rVV10 single point with band energies, 3 runs (cell with vacuum): from 69 s (40 atoms, 25 k-points, bands at 20 k-points) to 4.5 min (80 atoms, 7 k-points, bands at 15 k-points) on 16 vCPUs (AMD EPYC), summing to 8.4 min.", "r²SCAN+rVV10 single point with band energies (10 atoms, 81 k-points, bands at 1 k-point): 14 s on 4 vCPUs (AMD EPYC).", "HSE06 single point with band energies (10 atoms, 81 k-points, bands at 1 k-point): 27 s on 16 vCPUs (AMD EPYC).", "HSE06 single point, 3 runs (cell with vacuum): from 41 s (20 atoms, 9 k-points) to 4.0 min (50 atoms, 4 k-points) on 16 vCPUs (AMD EPYC), summing to 7.8 min.", "Together these used 10 vCPU-hours.", "These runs were for 3 cuts of its faces together."]}}